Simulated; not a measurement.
{"formula": "Ag3VO4", "space_group": "I-42m", "property": "spin–orbit splittings at the band edges", "method": {"name": "r²SCAN with spin–orbit coupling", "program": "dft", "known_error": "In our tests on 11 semiconductors with no atom heavier than tellurium, r²SCAN's split-off energies were typically 5% under the measured ones (in Carrier and Wei, arXiv:cond-mat/0403409), while its gaps are usually too narrow, and its spin splittings have had only one test against measurement (Sakano et al., arXiv:1205.3005)."}, "notes": ["The bands, and so the gap, were made self-consistent with spin–orbit coupling, with no atom moved.", "Coordinates of k are in the reciprocal axes of the conventional cell.", "The remaining notes are on the crystal's structure and ground state.", "A real form can lie above another if it is made at high pressure or temperature. DFT can also misrank two forms, as r²SCAN puts rutile above anatase, and hcp Co above bcc.", "r²SCAN puts Cu's and Ag's filled d levels too high, so such a compound's gap is typically 0.8 to 1.5 eV too narrow, and can close."], "caution": "The crystal's structure or ground state is in some doubt; see the notes after the results.", "structure": {"cell": {"a": 4.975, "c": 9.804}, "sites": [["Ag", "2a", 0, 0, 0], ["Ag", "4d", 0, 0.5, 0.25], ["V", "2b", 0, 0, 0.5], ["O", "8i", 0.2003, 0.2003, 0.3988]], "relaxed_in": "r²SCAN", "starting_structure": "a measured one from the Crystallography Open Database"}, "values": {"r²SCAN_gap_without_the_coupling_eV": 0.86, "r²SCAN_gap_with_the_coupling_eV": 0.83, "valence_top_at": "near k = (0.47, 0.01, 0.01)", "conduction_bottom_at": "Γ", "valence_spin_splitting_meV": 25, "conduction_spin_splitting_meV": 0, "conduction_spin_splitting_coefficient_α_eV_Å": "under 0.05"}, "ground_state": {"method": "r²SCAN", "program": "dft", "energy_above_hull_meV_per_atom": 37, "magnetic_order": "none"}, "notes_on_the_results": {"notes": ["Without the coupling, neither edge is a threefold level that lies clear of the other bands, so no split-off energy is given.", "Spins at the valence edge: the band's two branches lie 25 meV apart. The edge is a valley away from the k-points at which time reversal makes them meet, so it has no linear coefficient. Of such points the band comes nearest to the edge at the zone-boundary point k = (0.5, 0, 0.5), 115 meV lower, near which its branches part by 2αk, with α of 0.17 eV Å along [2 0 −3] and next to nothing across it.", "Spins at the conduction edge: the band's two branches lie within 1 meV of each other. Near Γ they have no splitting that is linear in k, or one with a coefficient under 0.05 eV Å.", "The remaining notes are on the crystal's structure and ground state.", "The crystal lies 37 meV per atom above another structure of this formula, a measured one (COD 4001677) in space group C2/c."]}, "run_times": {"this_property": ["r²SCAN+SOC single point with band energies (8 atoms, 128 k-points, with a search for the band edges over many further k-points): 14 s on 16 vCPUs (AMD EPYC)."]}}